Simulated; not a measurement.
{"formula": "MgCo2V2O8", "space_group": "C2/m", "property": "effective masses", "method": {"name": "r²SCAN+U without spin–orbit coupling or phonons, as the bare bands' conductivity masses, averaged over each edge's carriers at 300 K", "program": "The DFT code and BoltzTraP2 26.3.1"}, "notes": ["A carrier's mass is the harmonic mean over directions.", "The distance to the next band is the least at one k-point, among the states within 0.1 eV of the edge.", "The moments are held in their order, which a real crystal may have lost at 300 K. Another order, even of nearly the same energy, can halve or double a heavy mass.", "These masses can depend strongly on the U, and with the same U two codes differed by a quarter in one of our tests. Real carriers in such a crystal may hop as small polarons, which are left out.", "The remaining notes are on the crystal's structure and ground state.", "In our tests on oxides, the gap in r²SCAN with a U missed measured ones by 0.5 eV on average, and was about as often too wide as too narrow.", "r²SCAN+U can choose the wrong magnetic order, or give one to a crystal that really has none."], "caution": "Some of these results are doubtful; see the notes after them.", "values": {"electron_mass_mₑ": 8.2, "electron_masses_by_direction_mₑ": {"at 22° from [101]": 5.6, "at 12° from [10−1]": 10, "along b": 11}, "electron_density_of_states_mass_mₑ": 13, "effective_density_of_conduction_states_at_300_K_per_cm3": 1.1e+21, "distance_to_the_next_conduction_band_of_its_spin_eV": 0.0, "hole_mass_mₑ": 4.4, "hole_masses_by_direction_mₑ": {"at 25° from the normal to the ab plane": 2.6, "along b": 4.5, "at 5° from [10−1]": 13}, "hole_density_of_states_mass_mₑ": 4.8, "effective_density_of_valence_states_at_300_K_per_cm3": 2.6e+20, "distance_to_the_next_valence_band_of_its_spin_eV": 0.06}, "structure": {"cell": {"a": 9.871, "b": 5.962, "c": 5.778, "beta": 122.76}, "sites": [["Mg", "2a", 0, 0, 0], ["Co", "4f", 0.25, 0.25, 0.5], ["V", "4i", 0.3771, 0, 0.1237], ["O", "4i", 0.2453, 0, 0.2503], ["O", "4i", 0.2647, 0, 0.7725], ["O", "8j", 0.0044, 0.2675, 0.7639]], "relaxed_in": "r²SCAN+U (U = 2.3 eV on Co and 1 eV on V)", "starting_structure": "a calculated one from the Materials Project"}, "ground_state": {"method": "r²SCAN+U", "program": "dft", "energy_above_hull_meV_per_atom": 19, "magnetic_order": "antiferromagnetic"}, "notes_on_the_results": {"notes": ["The magnetic cell is twice as large as the crystal's primitive cell. That folds the bands, so the next band can be the same one, brought from another wavevector.", "The remaining notes are on the crystal's structure and ground state.", "Learned potentials relaxed some other structures of this formula and put them higher, and DFT didn't calculate them, so one may still be lower."], "on_the_method": {"known_error": "We have no test on magnets or on bands as narrow as its electrons' and holes', whose masses depend strongly on the functional and the U, and whose real carriers often hop as small polarons."}}, "run_times": {"this_property": ["r²SCAN+U single point with band energies, 6 runs (26 atoms, 150 k-points, spin-polarised): from 16 s (bands at 1 k-point) to 90 s (bands at 288 k-points) on 16 vCPUs (AMD EPYC), summing to 5.7 min.", "BoltzTraP2, band interpolation and Boltzmann transport (26 atoms, 26 bands, 415 irreducible k-points): 12 s on 4 vCPUs (AMD EPYC).", "Together these used 93 vCPU-minutes."]}}